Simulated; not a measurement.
{"formula": "CaRuO4", "space_group": "Pbcn", "property": "relaxed structure and formation energy", "method": {"name": "r²SCAN", "program": "dft", "known_error": "On oxides and halides in our tests, it missed measured formation enthalpies by 0.07 eV per atom and volumes by 1% on average. Its competing phases and elements may have used any of our builds. Put on one zero, their energies agreed within 0.13 meV per atom in nine of ten, but about one magnetic run in fifty ended in another state."}, "notes": ["The hull is built from a list of measured and predicted phases of these elements, in the same method. Most of those were relaxed by a learned potential and then loosely by DFT, which in a few left the potential's cell as it was.", "In our tests the cohesive energies of 22 transition metals missed by 0.4 eV per atom on average, and a compound carries its elements' errors in proportion.", "A label such as O1 counts that element's sites, in the structure's order.", "The formation energy is relative to fcc Ca, hcp Ru and O₂ molecules.", "Our list of phases has no other structure of this formula, so none was compared.", "The calculation leaves out spin–orbit coupling, which is strong on Ru, and can change or remove the moments, and with them the order and any gap.", "r²SCAN can choose the wrong magnetic order, or give one to a crystal that really has none."], "caution": "Some of these results are doubtful; see the notes after them.", "values": {"formation_energy_eV_per_atom": -1.817, "energy_above_hull_meV_per_atom": 3, "cohesive_energy_eV_per_atom": 5.11, "band_gap_eV": 0.85, "gap_is_direct": false, "least_direct_gap_eV": 0.88, "density_g_per_cm3": 4.32, "volume_Å3_per_atom": 13.15, "magnetic_order": "antiferromagnetic", "kind_of_order_is_decided_in_this_method": true, "net_moment_μB_per_formula_unit": 0.0, "dimensions_of_bonding": 3, "is_polar": false, "nearest_neighbours_Å": {"Ru–O": 1.79, "Ca–O": 2.32}, "neighbours": {"Ca": "8 O (2 at 2.32, 4 at 2.39 and 2 at 2.94 Å)", "Ru": "6 O (2 at 1.79, 2 at 1.85 and 2 at 2.18 Å)", "O1": "2 Ru at 1.85 and 2.18 Å and 2 Ca at 2.32 and 2.94 Å", "O2": "1 Ru at 1.79 Å and 2 Ca at 2.39 Å"}, "shortest_distances_of_other_pairs_Å": {"Ru–Ru": 3.23, "Ca–Ru": 3.26}, "lowest_mixture_of_other_formulas": [{"formula": "Ca2Ru2O7", "space_group": "Ima2", "share_of_atoms": 0.917, "formation_energy_eV_per_atom": -1.983, "structure_is_by_analogy": true}, {"formula": "O2", "space_group": "C2/m", "share_of_atoms": 0.083, "formation_energy_eV_per_atom": -0.028, "structure_is_from": "the Materials Project"}], "energy_above_that_mixture_meV_per_atom": 3}, "structure": {"cell": {"a": 5.239, "b": 12.071, "c": 4.989}, "sites": [["Ca", "4c", 0, 0.1454, 0.25], ["Ru", "4c", 0, 0.4151, 0.25], ["O", "8d", 0.2172, 0.4659, 0.514], ["O", "8d", 0.1938, 0.3124, 0.0898]], "relaxed_in": "r²SCAN", "before_relaxation": {"source": "a calculated one from the Open Quantum Materials Database", "space_group": "Pbcn", "cell": {"a": 4.978, "b": 12.378, "c": 5.035}, "sites": [["Ca", "4c", 0, 0.1652, 0.25], ["Ru", "4c", 0, 0.4246, 0.25], ["O", "8d", 0.2037, 0.4564, 0.5606], ["O", "8d", 0.2357, 0.3209, 0.1276]]}}, "notes_on_the_results": {"notes": ["DFT reaches this structure both by itself and after a learned potential has taken the relaxation's first steps. No distortion of lower symmetry was looked for, except any that an order of spins or orbitals brings, so the crystal may be unstable against one.", "Through its 8 O, Ca shares edges with 2 Ca and 5 Ru, and corners with 4 Ca and 2 Ru. Through its 6 O, Ru shares edges with 5 Ca and 2 Ru, and corners with 2 Ca.", "The band gap is indirect, from the zone-boundary point k = (0, 0, 0.5) to a point near k = (0.5, 0.5, 0.32). The least direct gap lies at a point near k = (0.5, 0.49, 0.38). Here k is in the reciprocal axes of the conventional cell.", "Without a U, the gap in r²SCAN of a compound with moments on an open d shell can be several times too narrow."]}, "run_times": {"relaxation_and_ground_state": ["The learned potential PET-MAD, first guess at the structure, which DFT may not use (24 atoms): 9 s on 4 vCPUs (Intel Xeon).", "r²SCAN single point, 3 runs (24 atoms): from 8 s (60 k-points, light settings) to 17 s (32 k-points, spin-polarised) on 4 vCPUs (AMD EPYC), summing to 37 s.", "r²SCAN single point, 25 runs (spin-polarised): from 7 s (24 atoms, 72 k-points, light settings) to 36 s (48 atoms, 60 k-points, light settings) on 16 vCPUs (AMD EPYC), summing to 6.8 min.", "r²SCAN relaxation, 3 runs (24 atoms, 60 k-points, spin-polarised): from 21 s to 30 s (both of those: 9 steps) on 16 vCPUs (AMD EPYC), summing to 77 s.", "r²SCAN single point with band energies, 3 runs (24 atoms, 150 k-points, spin-polarised): from 35 s (bands at 20 k-points) to 61 s (bands at 104 k-points) on 16 vCPUs (AMD EPYC), summing to 2.3 min.", "Together these used 2.8 vCPU-hours."]}}